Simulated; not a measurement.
{"formula": "Cs2NaTiF6", "space_group": "C2/m", "property": "magnetic ordering temperature, exchange couplings and magnons", "method": {"name": "r²SCAN+U (U = 1.4 eV on Ti) fit to collinear orders' energies, with a classical Monte Carlo", "program": "The DFT code and UppASD 6.0.2", "known_error": "On oxides and fluorides with a U it was mostly too low, and came within a quarter of the measured ordering temperature for 7 of 9 in our first test but only 1 of 11 in a second, where it gave 0.1 to 2 times the measured one, and it was far too high for a ferromagnetic iodide."}, "notes": ["These values belong to the calculated collinear order, which may well not be the real one, and another order would have others.", "The couplings are from the energies of collinear orders, with the relaxed crystal held. 19 runs were made, in cells of up to 60 atoms. The k-meshes have 12 to 24 points.", "An element's sites are numbered as they come in the structure.", "The remaining notes are on the crystal's structure and ground state.", "In our tests on five chlorides and bromides, the gap in r²SCAN with a U was up to 1.5 eV too narrow. We have tested no fluoride, whose gap may be several eV too narrow.", "r²SCAN+U can choose the wrong magnetic order, or give one to a crystal that really has none.", "A U can give moments to a compound with one d electron that really has none, as it does the metal SrVO₃, and VO₂, whose ions really pair.", "With a U, an order of the d orbitals can distort a crystal far more than it really does."], "caution": "The crystal's structure or ground state is in some doubt; see the notes after the results.", "structure": {"cell": {"a": 10.856, "b": 6.289, "c": 15.175, "beta": 90.34}, "sites": [["Cs", "4i", 0.0056, 0, 0.7512], ["Cs", "4i", 0.3302, 0, 0.3966], ["Cs", "4i", 0.3333, 0, 0.0889], ["Na", "2a", 0, 0, 0], ["Na", "4i", 0.3371, 0, 0.6437], ["Ti", "2c", 0, 0, 0.5], ["Ti", "4i", 0.3363, 0, 0.8401], ["F", "4i", 0.1549, 0, 0.5738], ["F", "4i", 0.1825, 0, 0.9142], ["F", "4i", 0.4817, 0, 0.7581], ["F", "8j", 0.0729, 0.2283, 0.4274], ["F", "8j", 0.0912, 0.2681, 0.0889], ["F", "8j", 0.2338, 0.2829, 0.2403]], "relaxed_in": "r²SCAN+U (U = 1.4 eV on Ti)", "starting_structure": "a measured one from the Crystallography Open Database"}, "values": {"curie_temperature_K": null}, "ground_state": {"method": "r²SCAN+U", "program": "dft", "energy_above_hull_meV_per_atom": 0, "magnetic_order": "ferromagnetic", "kind_of_order_is_decided_in_this_method": false}, "notes_on_the_results": {"notes": ["They are fitted to E = −Σ J e·e over pairs of unit vectors, so a positive J favours parallel spins. There are 10 couplings, out to 8.9 Å, which take in those of longer bonds. The fit has no separate term for one bond within that reach, at 8.79 Å, so its coupling is either missing or taken in by others. The fit misses the energies by 0.00 meV per spin, where those energies span 0.03 meV per spin. The spins are Ti1 1.0 and Ti2 1.0 μB, by the orders' net moments.", "No coupling reaches 0.01 meV, so its spins are as good as free, and there are no values.", "The remaining notes are on the crystal's structure and ground state.", "The crystal's relaxation began in space group P-3m1 with 30 atoms in the primitive cell, and didn't keep that symmetry.", "The magnetic order is undecided, since the lowest states are too close to rank with confidence."]}, "run_times": {"this_property": ["r²SCAN+U single point, 19 runs (spin-polarised): from 12 s (30 atoms, 24 k-points) to 45 s (60 atoms, 12 k-points) on 16 vCPUs (AMD EPYC), summing to 8.9 min."]}}